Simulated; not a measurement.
{"formula": "AuScSnS3", "space_group": "Cmcm", "property": "Bader charges", "method": {"name": "r²SCAN, with Bader's analysis of the density", "program": "our DFT code", "known_error": "In our tests on over 100 crystals, our DFT code's and VASP's mean charges of an element differed by 0.01 e in the median, and by about 0.3 e at most, in perchlorates, where our DFT code's match a calculation with all the electrons."}, "notes": ["Sites are numbered by element in the order of the structure's list, and are given only where an element's atoms differ by 0.05 e or more.", "A Bader charge is not an oxidation state: in a salt it's usually smaller, and in an alloy it also counts how the atoms share the space.", "Our own script averages the atoms' charges, and gives any maximum of the density on a bond between two like atoms of a non-metal or metalloid to those atoms.", "The values leave out spin–orbit coupling."], "structure": {"cell": {"a": 3.824, "b": 14.033, "c": 10.024}, "sites": [["Au", "4c", 0, 0.3418, 0.25], ["Sc", "4a", 0, 0, 0], ["Sn", "4c", 0, 0.6839, 0.25], ["S", "4c", 0, 0.0511, 0.25], ["S", "8f", 0, 0.3751, 0.0217]], "relaxed_in": "r²SCAN", "starting_structure": "a calculated one from the Open Quantum Materials Database"}, "values": {"mean_charges_e": {"Au": 0.0, "Sc": 1.89, "Sn": 1.17, "S": -1.02}, "charges_of_unlike_sites_e": {"S1": -1.11, "S2": -0.98}, "mean_basin_volumes_Å3": {"Au": 24.5, "Sc": 10.3, "Sn": 20.7, "S": 26.3}}, "ground_state": {"method": "r²SCAN", "program": "our DFT code", "energy_above_hull_meV_per_atom": 39, "magnetic_order": "none"}, "notes_on_the_results": {"notes": ["The remaining notes are on the crystal's structure and ground state.", "At its size, the gap in r²SCAN is typically 20 to 40% too narrow, by our tests, and can be under half the real one."]}, "run_times": {"this_property": ["Our DFT code, r²SCAN single point with Bader charges (12 atoms, 144 k-points): 21 s on 4 vCPUs (AMD EPYC)."]}}